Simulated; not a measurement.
{"formula": "Cs2HgSe2", "space_group": "Pbam", "property": "the band gap in the modified Becke–Johnson potential, a semilocal stand-in for a hybrid", "method": {"name": "the mBJ potential, starting from the crystal as relaxed in r²SCAN+rVV10", "program": "VASP 6.6.1", "run_in": "mBJ", "in_general": "Tran and Blaha's potential (2009) is made for gaps. It is self-consistent on the ground state's structure and magnetic order, without spin–orbit coupling. In our tests against measured gaps, it erred by 0.2 eV without bias for 29 common s–p semiconductors, where r²SCAN was 0.55 too low. mBJ averaged 0.7 too low for wide-gap insulators, 0.4 for empty d shells and 1.3 for copper(I). Open d shells can be far off. VASP gives the potential and its levels, and our own scripts find the band edges.", "caveats": ["The authors of mBJ fitted its two parameters to the measured band gaps of 23 solids, and this crystal may have been among them."]}, "structure": {"cell": {"a": 8.221, "b": 10.265, "c": 4.734}, "sites": [["Cs", "4g", 0.1057, 0.3314, 0], ["Hg", "2b", 0, 0, 0.5], ["Se", "4h", 0.2282, 0.5933, 0.5]], "relaxed_in": "r²SCAN+rVV10", "starting_structure": "a measured one from the Crystallography Open Database"}, "values": {"band_gap_in_mBJ_in_eV": 2.89, "excess_of_the_least_direct_gap_over_the_band_gap_in_mBJ_in_eV": 0.03}, "notes_on_the_results": {"notes": ["Band gap in mBJ, by VASP, on the structure that r²SCAN+rVV10 gave: 2.89 eV, indirect, from a point near k = (0.4, 0, 0) to Γ. The least direct gap is 2.92 eV, at Γ. Here k is in the reciprocal axes of the conventional cell.", "The potential's strength c, which follows from the cell's mean of |∇ρ|/ρ, is 1.28. Becke and Johnson's own potential has c = 1.", "Band gap in r²SCAN+rVV10 itself, by our DFT code in the ground state: 2.26 eV, indirect, from a point near k = (0.35, 0, 0) to Γ."]}, "run_times": {"this_calculation": ["VASP, mBJ ground state and band-edge search (10 atoms, 45 k-points): 2.3 min on 16 vCPUs (Intel Xeon)."]}}